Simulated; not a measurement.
{"formula": "Ca2MgO3", "space_group": "P-3m1", "property": "point defect", "of": {"defect": "interstitial O"}, "method": {"name": "r²SCAN supercell at one k-point, searched from several starting structures in PBEsol, corrected for its size, and set against HSE06's band edges", "program": "VASP 6.6.1, with our DFT code for the band edges and the permittivity, and pydefect 0.10.1 for the correction", "known_error": "This sort of defect wasn't checked systematically, but donors' levels deeper than 0.1 eV were 0.4 eV from measured ones on average, and anion vacancies' 0.6 eV; formation energies were 0.5 eV off for Schottky and Frenkel pairs, nearly all in halides, and a like calculation of neutral oxygen vacancies was 0.8 eV off."}, "notes": ["Charges from +2 to −2 were calculated, in a supercell of 54 atoms whose images lie 9.8 Å apart. There, at one mean-value k-point, away from Γ, VASP relaxed 16 defect structures with PBEsol, and then, with r²SCAN, the best at each charge that the defect held. A relaxation stops, often at its first step in the second functional, once it is predicted to gain under 4 meV more in the first or 8 meV in the second, and that gain is counted. One that runs out of steps may have up to 50 meV left. The size correction (after Kumagai and Oba) uses a static permittivity of 13.2 to 13.9 by axis.", "The remaining notes are on the crystal's structure and ground state.", "The gap in r²SCAN is typically 20 to 30% too narrow, by our tests."], "caution": "Some of these results are doubtful; see the notes after them.", "values": {"host_band_gap_eV": 5.73, "stable_charges": [1, 0, -2], "further_charges_may_be_stable": true, "transition_levels": [{"charges": "+1/0", "above_valence_band_eV": 0.9, "below_conduction_band_eV": 4.83}, {"charges": "0/-2", "above_valence_band_eV": 3.52, "below_conduction_band_eV": 2.21}], "formation_energy_with_fermi_level_at_valence_band_top_eV": {"+1": 1.61, "0": 2.52, "-1": 6.12, "-2": 9.56}, "formation_energy_with_fermi_level_in_mid_gap_eV": 2.52, "growth_for_these_energies": {"favours_the_defect": "most", "chemical_potentials_from_elements_at_0_K_eV": {"O": -1.1}, "in_equilibrium_with": ["the phases into which the crystal would decompose, in its place", "O₂ gas at 1000 K and 1 bar"]}, "opposite_growth": {"chemical_potentials_from_elements_at_0_K_eV": {"O": -5.95}, "in_equilibrium_with": ["the phases into which the crystal would decompose, in its place", "elemental Mg", "solid MgO from the Materials Project"], "adds_to_formation_energy_eV": 4.85}, "unpaired_electrons": {"+1": 1, "0": 0, "-2": 0}, "capture_of_a_carrier": {"charge_before": -2, "captures": "hole", "zero_phonon_line_eV": 3.44, "relaxation_energy_eV": 1.37, "mean_phonon_energy_meV": 44, "huang_rhys_factor": 30.8, "classical_barrier_to_nonradiative_capture_eV": 0.78, "emission_peak_if_radiative_eV": 2.07, "emission_width_at_300_K_eV": 0.7}}, "structure": {"cell": {"a": 3.257, "c": 7.999}, "sites": [["Ca", "2d", "1/3", "2/3", 0.323], ["Mg", "1a", 0, 0, 0], ["O", "1b", 0, 0, 0.5], ["O", "2d", "1/3", "2/3", 0.8536]], "relaxed_in": "r²SCAN", "starting_structure": "a calculated one from the Open Quantum Materials Database"}, "ground_state": {"method": "r²SCAN", "program": "our DFT code", "energy_above_hull_meV_per_atom": 80, "magnetic_order": "none"}, "notes_on_the_results": {"notes": ["Aligned by the mean electrostatic potential, HSE06's valence-band top lies 0.76 eV below r²SCAN's, and its conduction-band bottom 0.38 eV above r²SCAN's, whose gap is 4.59 eV with the supercell's settings. Unless it is said below, a deep level stays put while those edges move, so its depth changes by that edge's shift.", "The level (0/−2) takes more than one electron at once, but there the charge −1 lies 0.09 eV higher, so near that a negative U isn't shown.", "At a charge of −2, it has 1 Mg at 1.85 Å and 3 Ca at 2.04 Å. At a charge of 0, it has 1 O at 1.47 Å. At a charge of +1, with one unpaired electron and 78% of the atoms' spin on three O, it has 1 O at 1.41 Å.", "These energies put the crystal 80 meV per atom above its competing phases of other formulas, so it is taken as level with them, which narrows the chemical potentials' range or fixes them. From its element at 0 K, whatever else that would form, it costs 1.10 eV less.", "At a charge of −2 the defect can capture a hole from the valence-band top, which frees 3.44 eV. The atoms then move, by 3.0 amu^½ Å in mass-weighted distance, and give 1.37 eV to phonons, so the emission peaks at 2.07 eV. Of that relaxation, 0.48 eV is the correction for the cell's size, mostly for the ions' polarisation beyond it. The motion and its forces are only those within the cell. By the forces that set off that motion, the phonons' mean energy is 44 meV, and so the Huang–Rhys factor is 31. That makes the band 0.58 eV wide at half its height in the cold, and 0.70 eV at 300 K. The two states' parabolas cross 0.78 eV up, which is the classical barrier to capture without light. Any error in HSE06's gap passes into these energies. This capture is at the level (−1/−2), 3.44 eV above the valence-band top and 2.29 eV below the conduction-band bottom. That isn't among the levels above, since the state at a charge of −1 misses being stable by 0.09 eV where it comes nearest. In that state, with one unpaired electron and 84% of the atoms' spin on two O, it has 1 Mg at 1.83 Å, 1 O at 2.06 Å and 3 Ca at 2.07 to 2.30 Å. Stiff modes rule the phonons' mean energy, so the Huang–Rhys factor is a lower bound. The hole is taken from its band's edge, though by this method it first traps itself in this crystal, by 0.40 eV, which would lower the zero-phonon line by as much. In our tests in GaN, this method's emission peaks were 0.15 to 0.9 eV too low.", "With the Fermi level at the valence-band top, the formation energy is 3.05 eV at a charge of +2. By these runs that charge is never stable, and in a larger cell the defect may not keep it.", "O₂ is taken as no richer than at 1000 K and 1 bar, and all else is at 0 K. With the Fermi level less than 0.95 eV below the conduction-band bottom its energy is below zero, so it would form until it had pushed the Fermi level back. No growth is in equilibrium with so unstable a crystal. Its own atoms' chemical potentials are on average 0.08 eV higher than those that are used, and one element's may be many times that, which would shift the formation energies, but not the levels.", "Each charge's spin was chosen at a k-point that splits degenerate levels, and in PBEsol unless another came close there, so a higher one may be the true one. Only its likeliest places were calculated, so a lower one may have been missed. Only the nearest neighbours are listed, so longer bonds may be left out. HSE06 often makes so wide a gap too narrow, by a few tenths of an eV or, in the widest, by over 2 eV, so levels may lie further from one edge or both than is given, and one just inside the true gap may be missed. The edges' error also passes into the formation energies of charged states, and of those with a shallow or localised carrier."]}, "run_times": {"this_property": ["Our DFT code, r²SCAN single point (6 atoms, 144 k-points): 2 s on 4 vCPUs (Intel Xeon 6975P-C).", "Our DFT code, HSE06 single point with band energies (6 atoms, 72 k-points, bands at 1 k-point): 7 s on 16 vCPUs (AMD EPYC).", "Our DFT code, r²SCAN single point with band energies (6 atoms, 243 k-points, bands at 4 k-points): 4 s on 4 vCPUs (Intel Xeon 6975P-C).", "Our DFT code, r²SCAN DFPT Γ-point phonons, permittivity and Born charges with their ground state (6 atoms, 144 k-points, further k-points of its own for the field's response): 19 s on 4 vCPUs (AMD EPYC).", "pydefect, finite-size charge corrections, 17 runs: 2 to 3 s each on 4 vCPUs, summing to 37 s.", "Its runs, timed or not, include those on the perfect crystal, and any on an element, but not those behind its hull of competing phases."]}}